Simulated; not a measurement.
{"formula": "BiN2F3", "space_group": "P2_1/m", "property": "surface energy and band edges", "of": {"face": "(0 1 2)", "termination": "NF, with N at 0.38 Å, F at 1.16 Å, F at 1.64 Å and Bi at 2.04 Å beneath it as cut"}, "method": {"name": "r²SCAN+rVV10 on a slab", "program": "dft"}, "notes": ["The cut isn't flat, but goes round some atoms.", "The cut breaks 2.9 Bi–F (2.43 Å) bonds per nm², for the two new faces together.", "The slab is bare and stoichiometric. A learned potential (PET-OMat) chose its cut and starting positions, from which r²SCAN+rVV10 relaxed it.", "The values leave out spin–orbit coupling.", "The remaining notes are on the crystal's structure and ground state.", "Without spin–orbit coupling, the gap in r²SCAN+rVV10 of a compound of Pb, Bi or Po can be far wider than the real one, as it is in PbTe and Bi₂Te₃.", "With spin–orbit coupling a gap in r²SCAN+rVV10 is usually too narrow, so it needn't be nearer the real one than the gap without."], "caution": "Some of these results are doubtful; see the notes after them.", "values": {"surface_energy_J_per_m2": null, "ionisation_energy_eV": null, "electron_affinity_eV": null}, "structure": {"cell": {"a": 4.421, "b": 7.145, "c": 6.659, "beta": 86.03}, "sites": [["Bi", "2e", -0.0869, 0.25, 0.0629], ["N", "2e", 0.257, 0.25, 0.4631], ["N", "2e", 0.4801, 0.25, 0.5246], ["F", "2e", 0.399, 0.25, -0.0042], ["F", "4f", -0.0654, 0.0556, 0.8206]], "relaxed_in": "r²SCAN+rVV10", "starting_structure": "a calculated one from the Alexandria database", "slab": {"atoms": 48, "thickness_A": 12.0, "surface_cell": {"a": 4.42, "b": 15.76, "gamma": 91.7}}}, "ground_state": {"method": "r²SCAN+rVV10", "program": "dft", "energy_above_hull_meV_per_atom": 102, "magnetic_order": "none"}, "notes_on_the_results": {"notes": ["More than 3.5 Å below the face, neighbouring atoms move 1.4 Å against each other as the slab relaxes, so it may no longer be a piece of this crystal. So its figures are unreliable, and none is given as a value.", "The remaining notes are on the crystal's structure and ground state.", "The crystal's relaxation moved far from the starting structure."], "on_the_method": {"known_error": "None applies, since it gives no value."}}, "run_times": {"this_property": ["The learned potential PET-OMat, first guess at the structure, which DFT may not use (12 atoms): 11 s on 4 vCPUs (Intel Xeon).", "The learned potential PET-OMat, screening and relaxations of candidate slabs, 3 runs (at most 128 atoms): from 2.4 min (1 face) to 7.2 min (15 faces) on 16 vCPUs (Intel Xeon), summing to 13 min.", "r²SCAN+rVV10 relaxation in a fixed cell, 10 runs (cell with vacuum): from 9 s (36 atoms, 12 k-points, 2 steps) to 3.1 min (84 atoms, 3 k-points, 21 steps) on 16 vCPUs, summing to 12 min.", "r²SCAN+rVV10 single point, 12 runs (cell with vacuum): from 5 s (24 atoms, 15 k-points) to 56 s (84 atoms, 6 k-points) on 16 vCPUs, summing to 4.8 min.", "r²SCAN+rVV10 single point, 5 runs: from 9 s (12 atoms, 60 k-points) to 18 s (24 atoms, 6 k-points, cell with vacuum) on 4 vCPUs (Intel Xeon), summing to 66 s.", "r²SCAN+rVV10 single point with band energies, 4 runs (cell with vacuum): from 16 s (36 atoms, 15 k-points, bands at 26 k-points) to 5.1 min (132 atoms, 6 k-points, bands at 10 k-points) on 16 vCPUs, summing to 6.5 min.", "r²SCAN+rVV10 single point with band energies, 2 runs (12 atoms, bands at 1 k-point): 7 s (24 k-points) and 8 s (45 k-points) on 4 vCPUs (Intel Xeon).", "HSE06 single point with band energies (12 atoms, 24 k-points, bands at 3 k-points): 7 s on 16 vCPUs (AMD EPYC).", "HSE06 single point, 4 runs (cell with vacuum): from 24 s (24 atoms, 6 k-points) to 1.9 min (84 atoms, 2 k-points) on 16 vCPUs, summing to 3.5 min.", "Together these used 11 vCPU-hours.", "These runs were for 6 cuts of its faces together."]}}